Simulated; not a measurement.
{"formula": "IrAs3", "space_group": "Im-3", "property": "relaxed structure and ground state", "method": {"name": "HSEsol", "program": "dft", "in_general": "The crystal is relaxed with density functional theory in a plane-wave PAW code, using HSEsol, a hybrid of PBEsol with a quarter of exact exchange at short range, with spin. DFT starts from a learned potential's guess (PET-MAD or PET-OMat) where that lies near the starting structure, and from the starting structure too where the guess goes far. A few collinear magnetic orders are tried wherever a moment survives, and the relaxation keeps the starting symmetry unless such an order lowers it. All this is at 0 K, for perfectly ordered crystals, without zero-point energy, spin–orbit coupling, a Hubbard U or long-range dispersion forces. Here r²SCAN relaxes each crystal first and searches its magnetic orders. HSEsol then relaxes it again on a coarser k-mesh, and its energy is corrected to the usual mesh by the change that r²SCAN shows between the two. In HSE06, where we tested it, that leaves an error of about 2 meV per atom in an insulator, and up to 20 in a metal. Where both functionals give a crystal no moments and a gap of over 0.15 eV, and r²SCAN shows that the coarser mesh displaces its structure, that is corrected in the same way.", "caveats": ["HSEsol keeps HSE06's screening length, which HSE06's authors chose partly by its agreement with 13 solids' measured band gaps, and this crystal may have been among them."]}, "values": {"volume_Å3_per_atom": 18.66, "density_g_per_cm3": 9.28, "formation_energy_eV_per_atom": -0.615, "band_gap_eV": 0.74, "least_direct_gap_eV": 0.91, "magnetic_order": "none"}, "structure": {"cell": {"a": 8.421}, "sites": [["Ir", "8c", 0.25, 0.25, 0.25], ["As", "24g", 0, 0.1452, 0.3487]], "relaxed_in": "HSEsol", "starting_structure": "a measured one from the Crystallography Open Database", "before_relaxation": {"space_group": "Im-3", "cell": {"a": 8.467}, "sites": [["Ir", "8c", 0.25, 0.25, 0.25], ["As", "24g", 0, 0.1454, 0.3477]]}}, "measured": ["Measured at an unlisted temperature: a = 8.467 Å (Acta Chemica Scandinavica A 28, 99, 1974; COD 9016517). The relaxed volume is 1.6% smaller. In the measured cell, the relaxed fractional coordinates put every atom within 0.01 Å of its measured place."], "notes_on_the_results": {"notes": ["Relaxed IrAs₃: space group Im-3, 16 atoms in the primitive cell, 18.66 Å³ per atom, 9.28 g/cm³", "Neighbours: Ir has 6 As at 2.43 Å [IrAs₆ octahedron, angles 84 to 96°]. As has 2 Ir at 2.43 Å and 2 As at 2.45 and 2.55 Å.", "Formation energy: −0.615 eV per atom, from fcc Ir (space group Fm-3m) and black As (space group Cmce; HSEsol puts this form 19 meV per atom lower than grey As).", "Magnetism: no moments. No lower state with moments came from a search in r²SCAN, or from a start with high spins in HSEsol.", "r²SCAN had relaxed the crystal to 19.29 Å³ per atom.", "Band gap (HSEsol): 0.74 eV, indirect, from Γ to P. The least direct gap is 0.91 eV, at Γ. On this structure r²SCAN's gap is 0.45 eV, and its least direct gap is 0.52 eV."]}, "run_times": {"this_calculation": ["r²SCAN single point, 7 runs (16 atoms): from 6 s (32 k-points, light settings) to 23 s (5×5×5 k-mesh) on 4 vCPUs, summing to 86 s.", "r²SCAN relaxation (16 atoms, 4×4×4 k-mesh, 5 steps): 26 s on 4 vCPUs (Intel Xeon).", "HSEsol single point, 3 runs (16 atoms, 3×3×3 k-mesh): from 44 s to 2.7 min (spin-polarised) on 16 vCPUs, summing to 6.0 min.", "HSEsol relaxation (16 atoms, 3×3×3 k-mesh, 5 steps): 1.7 min on 16 vCPUs (AMD EPYC).", "r²SCAN single point with band energies (16 atoms, 5×5×5 k-mesh, bands at 36 k-points): 8 s on 16 vCPUs (AMD EPYC).", "r²SCAN single point with band energies (16 atoms, 5×5×5 k-mesh, bands at 14 k-points): 19 s on 4 vCPUs (Intel Xeon).", "HSEsol single point with band energies (16 atoms, 4×4×4 k-mesh, bands at 1 k-point): 74 s on 16 vCPUs (Intel Xeon).", "Together these used 2.6 vCPU-hours."]}}